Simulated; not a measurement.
{"formula": "GeAt4O12", "space_group": "P-1", "property": "point defect", "of": {"defect": "At on Ge's site"}, "method": {"name": "HSE06 supercell at one k-point, with the atoms held where r²SCAN left them after a search in PBEsol, and corrected for its size", "program": "VASP 6.6.1, with our DFT code for the band gap and the permittivities, and pydefect 0.10.1 for the correction", "known_error": "This sort of defect wasn't checked systematically, but donors' levels deeper than 0.1 eV were 0.3 eV from measured ones on average, and anion vacancies' 0.5 eV."}, "notes": ["Charges from +3 to −1 were calculated, in a supercell of 68 atoms whose images lie 10.1 Å apart. There, at one mean-value k-point, away from Γ, VASP relaxed 18 defect structures with PBEsol, and then, with r²SCAN, the best at each charge that the defect held. A relaxation stops, often at its first step in the second functional, once it is predicted to gain under 4 meV more in the first or 8 meV in the second, and that gain is counted. One that runs out of steps may have up to 50 meV left. The size correction (after Kumagai and Oba) uses a static permittivity of 14 to 34 by axis.", "Only the nearest neighbours are listed, so longer bonds may be left out.", "The remaining notes are on the crystal's structure and ground state.", "Nearly all the compounds of At from which the hull is built are copies of like elements' compounds, so a missing competing phase is likelier than usual.", "Spin–orbit coupling, left out unless a result names it, is strong in At. In our r²SCAN tests it raised four astatides' formation energies by 0.2 eV per At atom, lowered KAtF₄'s by as much, and narrowed the astatides' gaps by up to 0.9 eV.", "The gap in r²SCAN is typically 20 to 30% too narrow, by our tests.", "With spin–orbit coupling a gap in r²SCAN is usually too narrow, so it needn't be nearer the real one than the gap without."], "caution": "Some of these results are doubtful; see the notes after them.", "values": {"host_band_gap_eV": 3.3, "stable_charges": null, "transition_levels": [{"charges": "+3/+1", "above_valence_band_eV": null, "below_conduction_band_eV": null}, {"charges": "+1/-1", "above_valence_band_eV": null, "below_conduction_band_eV": null}]}, "structure": {"cell": {"a": 5.065, "b": 6.019, "c": 8.132, "alpha": 88.39, "beta": 87.1, "gamma": 89.83}, "sites": [["Ge", "1a", 0, 0, 0], ["At", "2i", 0.0113, 0.7181, 0.3345], ["At", "2i", 0.4894, 0.7794, 0.728], ["O", "2i", 0.1593, 0.2391, 0.8773], ["O", "2i", 0.1894, 0.0426, 0.1934], ["O", "2i", 0.179, 0.5712, 0.6087], ["O", "2i", 0.2694, 0.1092, 0.5484], ["O", "2i", 0.2723, 0.8001, 0.9319], ["O", "2i", 0.3437, 0.4954, 0.2167]], "relaxed_in": "r²SCAN", "starting_structure": "a guess, made by putting other elements into another crystal's structure, with its cell estimated from like compounds, by learned potentials and a fit to DFT's volumes"}, "ground_state": {"method": "r²SCAN", "program": "our DFT code", "energy_above_hull_meV_per_atom": 58, "magnetic_order": "none"}, "notes_on_the_results": {"notes": ["VASP then ran HSE06 on four of the defect's structures and on the perfect cell, with the atoms held. Those are the states that were stable in r²SCAN or might become so, and the hybrid hasn't tested any other charge. The valence-band top is the perfect cell's highest level, moved by r²SCAN's step from its k-point to the true top, and the gap of 3.3 eV is HSE06's by our DFT code. These values leave out spin–orbit coupling, which narrows the ground state's gap by 0.44 eV.", "The study in r²SCAN has these doubts. At a charge of +3, but for the move of the valence-band top to HSE06's, holes are bound hardly more deeply than in the perfect crystal, if at all, and may lie on the host. So that charge isn't counted. At a charge of −1, but for the move of the conduction-band bottom to HSE06's, electrons are bound hardly more deeply than in the perfect crystal, if at all, and may lie on the host. So that charge isn't counted. Whether a charge more positive than +1 is stable isn't known, since that turns on an energy that this method can't give. Whether a charge more negative than +1 is stable isn't known, since that turns on an energy that this method can't give. The hybrid ran only on its structures, so a level beside a charge of +3 and −1 isn't settled here either.", "As the Fermi level rises through the gap, the defect's charge seems to go from +3 to +1, then −1. (+3/+1) isn't settled: at a charge of +2, not every starting structure settled in the search for a distortion that traps its electron. Whatever that state's energy, the charges +3 and +1 cross 0.43 eV above the valence-band top and 2.87 eV below the conduction-band bottom. The charge of +1 may not be stable at all, since the state at a charge of +2 may lie lower. (+1/−1) isn't settled, and came out 2.76 eV above the valence-band top and 0.54 eV below the conduction-band bottom. It takes more than one electron at once (negative U), and there the charge 0 lies 0.15 eV higher.", "Counting from the valence-band top, the study from r²SCAN's energies, in the same gap, has (+3/+1) unsettled at 0.55 eV; (+1/−1) at 2.70 eV. Not all of that study's levels are settled.", "At a charge of +3, it has 6 O at 1.98 to 2.01 Å, where Ge had 6 O at 1.90 Å. At a charge of +1, it has 6 O at 2.11 to 2.15 Å, where Ge had 6 O at 1.90 Å. At a charge of −1, it has 5 O at 2.06 to 2.36 Å, where Ge had 6 O at 1.90 Å (of which 1 O is now 2.66 Å away), and lies 0.6 Å off the site, and one O atom has moved 0.8 Å away from the defect's site.", "Not every starting structure settled in the search for a distortion that traps an electron at a charge of +3, so a lower state at a charge of +2 may have been missed.", "HSE06 often makes so wide a gap too narrow, by a few tenths of an eV or, in the widest, by over 2 eV, so levels may lie further from one edge or both than is given, and one just inside the true gap may be missed."]}, "run_times": {"this_property": ["Our DFT code, r²SCAN single point (17 atoms, 40 k-points): 19 s on 4 vCPUs (Intel Xeon).", "Our DFT code, HSE06 single point with band energies (17 atoms, 40 k-points, bands at 2 k-points): 2.3 min on 16 vCPUs (Intel Xeon).", "Our DFT code, r²SCAN single point with band energies (17 atoms, 80 k-points, bands at 4 k-points): 17 s on 16 vCPUs (Intel Xeon).", "Our DFT code, r²SCAN DFPT Γ-point phonons, permittivity and Born charges with their ground state (17 atoms, 72 k-points, 384-point k-mesh for the field's response in a reduced basis): 45 min on 16 vCPUs (Intel Xeon).", "pydefect, finite-size charge corrections, 21 runs: 2 to 4 s each on 4 vCPUs, summing to 51 s.", "Its runs, timed or not, include those on the perfect crystal, and the semilocal search for the defect's structures."]}}